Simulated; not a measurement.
{"formula": "LaCuCl4", "space_group": "I4_1/amd", "property": "refractive index and optical absorption", "method": {"name": "r²SCAN+rVV10 by independent particles, moved to HSE06's gap, without excitons, local fields, phonons or spin–orbit coupling", "program": "dft", "known_error": "In our tests on 54 crystals with direct gaps over 1.2 eV, it missed the refractive index measured below the gap by 3% on average, while Abbe numbers were about a quarter too high, and absorption near the edge was often only half the measured."}, "notes": ["r²SCAN+rVV10 misplaces the f levels of La, so the transitions from or to them are unreliable.", "The onsets rest on HSE06's gap, which is too narrow in such halides, and leave out excitons, which lower a real edge and so take back part of that error. In our tests on five, that gap lay from 1.5 eV under the measured edge of absorption to 0.3 above it.", "Coordinates of k are in the reciprocal axes of the conventional cell.", "The remaining notes are on the crystal's structure and ground state.", "r²SCAN binds monovalent Cu in halides too weakly against divalent Cu and the metal, by 0.3 to 0.5 eV for each Cu atom in our tests against measurement. So it makes the real CuCl, CuBr and CuI unstable, and halides with less Cu too stable.", "r²SCAN+rVV10 puts Cu's and Ag's filled d levels too high, so such a compound's gap is typically 1 to 2 eV too narrow, and can close."], "structure": {"origin_choice": 2, "cell": {"a": 8.893, "c": 8.12}, "sites": [["La", "4a", 0, 0.75, 0.125], ["Cu", "4b", 0, 0.25, 0.375], ["Cl", "16h", 0, 0.0628, 0.1856]], "relaxed_in": "r²SCAN+rVV10", "starting_structure": "a calculated one from the Alexandria database"}, "values": {"refractive_index_at_long_wavelengths": 1.83, "electronic_permittivity": 3.37, "refractive_index_at_589_nm": 1.88, "birefringence_at_long_wavelengths": 0.003, "birefringence_at_589_nm": 0.002, "abbe_number": 27, "onset_of_direct_absorption_at_1_per_μm_eV": 4.29, "onset_above_band_gap_eV": 0.06, "onset_of_direct_absorption_at_10_per_μm_eV": 4.4, "direct_absorption_at_589_nm_per_μm": 0, "efficiency_of_an_ideal_solar_cell_0.5_μm_thick_by_direct_absorption_percent": 0.0}, "ground_state": {"method": "r²SCAN+rVV10", "program": "dft", "energy_above_hull_meV_per_atom": 82, "magnetic_order": "none"}, "notes_on_the_results": {"notes": ["Every transition is moved up by 1.96 eV, which makes the least direct gap 4.28 eV, as in HSE06. The band gap in HSE06 is 4.22 eV, and without phonons nothing is absorbed between the two.", "The transition across r²SCAN+rVV10's least direct gap, at the zone-boundary point k = (1, 0, 0), is forbidden or nearly so: its Kane energy 2|p|²/m is under 0.01 eV. The first transition at that point whose mean Kane energy is 1 eV or more lies 1.44 eV higher.", "Up to 11 eV, the mean ε₂, smoothed by 0.1 eV, has peaks of 2.8 at 4.6 eV, 2.0 at 5.9 eV, 2.0 at 7.5 eV and 6.0 at 9.7 eV."]}, "run_times": {"this_property": ["HSE06 single point with band energies, 2 runs (12 atoms, 3×3×3 k-mesh): 23 s (bands at 1 k-point) and 28 s (bands at 7 k-points) on 16 vCPUs (Intel Xeon).", "r²SCAN+rVV10 single point with independent-particle optics (12 atoms, 4×4×4 k-mesh, 140 bands, k·p interpolation between the k-points): 95 s on 4 vCPUs (Intel Xeon).", "r²SCAN+rVV10 single point with independent-particle optics (12 atoms, 4×4×4 k-mesh, 1 k-point for the optics, 46 empty bands): 36 s on 4 vCPUs (Intel Xeon).", "Together these used 22 vCPU-minutes."]}}